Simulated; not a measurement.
{"formula": "C14H10HgN6S2", "space_group": "C2/c", "property": "phonon spectrum", "method": {"name": "harmonic phonons by finite displacements in r²SCAN+rVV10", "program": "The DFT code for the forces and phonopy 4.13 for the interpolation, with our own scripts for the force constants and sums", "known_error": "In our tests of r²SCAN on insulators without moments, the highest optical frequency at Γ, without any longitudinal shift, was typically 1.3% from the measured one (91 crystals) and the entropy at 298 K 1.2% (62), with nine in ten within about 6 and 4%, but one soft polar mode was 30% too low."}, "notes": ["The force constants are from frozen waves at 6 distinct wavevectors, on a superlattice that is at least 13 Å across.", "The LO–TO splitting is from Born charges and ε∞ found by perturbation theory with r²SCAN.", "The sums over the modes are given whether or not the crystal survives to each temperature, and leave out anharmonicity and thermal expansion.", "An instability between the calculated wavevectors could be missed, as could a weak one to a uniform strain.", "The Debye temperature is that of a Debye spectrum with the same mean frequency, and can lie far from the usual one, which rests on the sound waves.", "The dispersion's lines are in the reciprocal axes of the conventional cell, and run from Γ up to the wave that doubles the primitive cell. A point with * is interpolated, which is least sure for the lowest branches, and can make a real mode imaginary. At ζ = 0 the longitudinal modes have their shift for that direction. Only the lowest and the highest modes are listed, and … stands for the rest.", "Wavevectors q are in the reciprocal axes of the conventional cell.", "The values leave out spin–orbit coupling.", "The remaining notes are on the crystal's structure and ground state.", "The gap in r²SCAN+rVV10 is typically 20 to 30% too narrow, by our tests."], "caution": "Some of these results are doubtful; see the notes after them.", "structure": {"cell": {"a": 14.257, "b": 6.982, "c": 16.333, "beta": 96.61}, "sites": [["Hg", "4e", 0, 0.008, 0.25], ["C", "8f", 0.0366, 0.4325, 0.6113], ["C", "8f", 0.041, 0.396, 0.1536], ["C", "8f", 0.0501, 0.3731, 0.9294], ["C", "8f", 0.0593, 0.1966, 0.9772], ["C", "8f", 0.1171, 0.3367, 0.3831], ["C", "8f", 0.1282, 0.4928, 0.9266], ["C", "8f", 0.2072, 0.0891, 0.8228], ["N", "8f", 0.0101, 0.0778, 0.5257], ["N", "8f", 0.0341, 0.2822, 0.3433], ["N", "8f", 0.2421, 0.1045, 0.8908], ["H", "8f", 0.0998, 0.3489, 0.6083], ["H", "8f", 0.1072, 0.3456, 0.1856], ["H", "8f", 0.1256, 0.1699, 0.0159], ["H", "8f", 0.176, 0.2399, 0.3804], ["H", "8f", 0.1961, 0.4537, 0.9588], ["S", "8f", 0.1619, 0.0666, 0.7249]], "relaxed_in": "r²SCAN+rVV10", "starting_structure": "a measured one from the Crystallography Open Database"}, "values": {"has_imaginary_modes": null, "highest_frequency_cm-1": 3221, "optical_frequencies_at_gamma_cm-1": [20, 23, 28, 42, 50, 52, 52, 52, 54, 57, 62, 63, 63, 75, 77, 80, 80, 89, 89, 99, 100, 104, 108, 113, 114, 115, 119, 121, 122, 125, 131, 133, 140, 141, 145, 152, 154, 165, 169, 171, 179, 180, 182, 241, 244, 254, 256, 269, 274, 275, 279, 304, 307, 330, 331, 368, 369, 390, 391, 393, 394, 443, 443, 443, 443, 465, 468, 471, 471, 474, 474, 525, 529, 532, 532, 565, 566, 651, 651, 676, 676, 678, 678, 700, 701, 735, 735, 736, 736, 751, 753, 758, 758, 831, 833, 842, 842, 886, 887, 888, 888, 893, 894, 912, 912, 977, 978, 983, 983, 997, 1000, 1000, 1000, 1001, 1002, 1006, 1006, 1025, 1026, 1026, 1027, 1047, 1047, 1081, 1081, 1081, 1082, 1120, 1121, 1124, 1125, 1225, 1225, 1227, 1227, 1252, 1252, 1255, 1256, 1307, 1309, 1317, 1318, 1331, 1332, 1353, 1353, 1358, 1359, 1390, 1390, 1448, 1448, 1449, 1449, 1526, 1526, 1526, 1526, 1543, 1544, 1575, 1576, 1598, 1598, 1634, 1636, 1640, 1640, 1654, 1654, 2164, 2164, 2166, 2170, 3092, 3092, 3095, 3095, 3178, 3178, 3178, 3178, 3181, 3181, 3182, 3182, 3206, 3206, 3207, 3207, 3221, 3221, 3221, 3221], "frequencies_at_zone_boundary_cm-1": {"q = (0, 0, 1/2)": [11, 11, 20, 20, 26, 26, 41, 41, 49, 49, 56, 56, 61, 61, 62, 62, 76, 76, 84, 84, 86, 86, 100, 100, 110, 110, 113, 113, 117, 117, 122, 122, 124, 124, 137, 137, 145, 145, 153, 153, 169, 169, 175, 175, 181, 181, 242, 242, 255, 255, 272, 272, 276, 276, 306, 306, 330, 330, 369, 369, 391, 391, 394, 394, 443, 443, 443, 443, 467, 467, 471, 471, 474, 474, 529, 529, 532, 532, 565, 565, 651, 651, 676, 676, 678, 678, 701, 701, 735, 735, 736, 736, 752, 752, 758, 758, 834, 834, 842, 842, 886, 886, 888, 888, 894, 894, 912, 912, 977, 977, 983, 983, 999, 999, 1000, 1000, 1002, 1002, 1006, 1006, 1026, 1026, 1027, 1027, 1047, 1047, 1081, 1081, 1081, 1081, 1120, 1120, 1125, 1125, 1225, 1225, 1227, 1227, 1252, 1252, 1256, 1256, 1308, 1308, 1318, 1318, 1331, 1331, 1353, 1353, 1359, 1359, 1390, 1390, 1448, 1448, 1449, 1449, 1526, 1526, 1526, 1526, 1543, 1543, 1576, 1576, 1598, 1598, 1636, 1636, 1640, 1640, 1654, 1654, 2164, 2164, 2170, 2170, 3092, 3092, 3095, 3095, 3178, 3178, 3178, 3178, 3181, 3181, 3182, 3182, 3206, 3206, 3207, 3207, 3221, 3221, 3221, 3221], "q = (1, 0, 0)": [17, 21, 30, 32, 36, 38, 42, 45, 47, 52, 54, 58, 62, 64, 64, 72, 78, 81, 82, 84, 91, 93, 95, 95, 102, 102, 108, 109, 110, 115, 120, 120, 123, 124, 136, 141, 143, 143, 153, 154, 168, 169, 170, 181, 183, 186, 240, 243, 254, 257, 268, 276, 277, 279, 305, 307, 329, 330, 367, 369, 391, 392, 392, 393, 442, 442, 444, 444, 466, 469, 471, 472, 474, 474, 526, 528, 534, 534, 565, 565, 651, 651, 674, 675, 677, 678, 699, 699, 735, 735, 736, 736, 751, 751, 758, 759, 832, 832, 840, 840, 886, 887, 890, 890, 893, 893, 912, 912, 977, 977, 984, 985, 996, 997, 1000, 1000, 1000, 1000, 1007, 1008, 1026, 1027, 1027, 1027, 1047, 1047, 1082, 1082, 1083, 1083, 1120, 1120, 1121, 1122, 1224, 1226, 1227, 1231, 1253, 1255, 1256, 1256, 1308, 1309, 1316, 1318, 1332, 1332, 1352, 1352, 1360, 1360, 1388, 1388, 1447, 1447, 1450, 1450, 1526, 1526, 1527, 1527, 1543, 1544, 1575, 1576, 1597, 1598, 1634, 1635, 1640, 1640, 1654, 1654, 2161, 2162, 2168, 2168, 3092, 3092, 3095, 3096, 3178, 3178, 3178, 3178, 3181, 3182, 3182, 3182, 3206, 3206, 3207, 3207, 3221, 3221, 3221, 3221], "q = (1/2, 1/2, 0)": [17, 28, 28, 34, 35, 40, 45, 49, 51, 55, 55, 55, 64, 66, 69, 70, 74, 74, 81, 83, 84, 95, 96, 99, 102, 103, 105, 106, 109, 112, 116, 116, 123, 123, 130, 141, 145, 146, 150, 156, 158, 168, 181, 186, 192, 195, 241, 243, 247, 248, 269, 274, 277, 280, 306, 310, 329, 330, 364, 366, 390, 391, 392, 394, 442, 443, 444, 444, 466, 468, 471, 471, 474, 474, 533, 533, 534, 536, 561, 562, 649, 650, 675, 676, 677, 679, 699, 700, 735, 735, 736, 736, 752, 754, 755, 756, 831, 836, 838, 840, 885, 887, 889, 893, 893, 894, 911, 912, 979, 980, 983, 984, 996, 997, 1000, 1000, 1000, 1001, 1006, 1006, 1025, 1027, 1027, 1028, 1047, 1048, 1081, 1081, 1082, 1083, 1121, 1121, 1122, 1122, 1224, 1226, 1226, 1229, 1251, 1252, 1256, 1258, 1309, 1311, 1316, 1318, 1330, 1332, 1352, 1353, 1358, 1360, 1387, 1391, 1447, 1448, 1449, 1450, 1526, 1526, 1527, 1527, 1542, 1542, 1576, 1577, 1597, 1598, 1634, 1635, 1640, 1641, 1654, 1655, 2163, 2164, 2166, 2166, 3092, 3092, 3095, 3096, 3178, 3178, 3178, 3178, 3181, 3182, 3182, 3182, 3206, 3206, 3207, 3207, 3221, 3221, 3221, 3221], "q = (1/2, 1/2, 1/2)": [21, 23, 31, 32, 38, 40, 41, 44, 52, 54, 60, 63, 64, 66, 66, 70, 71, 77, 79, 83, 85, 93, 95, 97, 100, 102, 106, 106, 110, 111, 113, 119, 121, 129, 132, 133, 146, 147, 151, 154, 164, 164, 183, 185, 193, 194, 242, 242, 247, 248, 272, 272, 278, 278, 308, 308, 329, 330, 365, 365, 390, 391, 393, 394, 443, 443, 444, 444, 466, 467, 471, 471, 474, 474, 533, 533, 534, 536, 561, 562, 649, 650, 675, 675, 678, 679, 699, 700, 735, 735, 736, 736, 753, 753, 755, 756, 831, 836, 839, 839, 885, 887, 889, 893, 893, 894, 911, 911, 979, 980, 983, 983, 997, 997, 1000, 1000, 1001, 1001, 1006, 1006, 1026, 1026, 1027, 1028, 1047, 1048, 1081, 1081, 1082, 1083, 1121, 1121, 1122, 1122, 1224, 1226, 1227, 1229, 1251, 1252, 1256, 1257, 1309, 1310, 1317, 1317, 1330, 1331, 1352, 1353, 1358, 1360, 1387, 1391, 1447, 1448, 1450, 1450, 1526, 1526, 1527, 1527, 1542, 1542, 1576, 1577, 1597, 1598, 1634, 1635, 1641, 1641, 1654, 1655, 2163, 2164, 2166, 2166, 3092, 3092, 3095, 3096, 3178, 3178, 3178, 3178, 3181, 3181, 3182, 3182, 3206, 3206, 3207, 3207, 3221, 3221, 3221, 3221], "q = (1, 0, 1/2)": [24, 24, 32, 32, 39, 39, 42, 42, 45, 45, 59, 59, 62, 62, 65, 65, 80, 80, 87, 87, 88, 88, 96, 96, 106, 106, 109, 109, 113, 113, 116, 116, 123, 123, 141, 141, 144, 144, 153, 153, 168, 168, 175, 175, 185, 185, 241, 241, 256, 256, 273, 273, 278, 278, 307, 307, 329, 329, 368, 368, 391, 391, 393, 393, 442, 442, 444, 444, 467, 467, 472, 472, 474, 474, 527, 527, 534, 534, 565, 565, 651, 651, 675, 675, 678, 678, 699, 699, 735, 735, 736, 736, 751, 751, 759, 759, 832, 832, 840, 840, 886, 886, 890, 890, 893, 893, 912, 912, 977, 977, 985, 985, 996, 996, 1000, 1000, 1000, 1000, 1007, 1007, 1026, 1026, 1027, 1027, 1047, 1047, 1082, 1082, 1083, 1083, 1120, 1120, 1121, 1121, 1225, 1225, 1229, 1229, 1254, 1254, 1256, 1256, 1309, 1309, 1317, 1317, 1332, 1332, 1352, 1352, 1360, 1360, 1388, 1388, 1447, 1447, 1450, 1450, 1526, 1526, 1527, 1527, 1544, 1544, 1576, 1576, 1598, 1598, 1635, 1635, 1640, 1640, 1654, 1654, 2162, 2162, 2168, 2168, 3092, 3092, 3095, 3095, 3178, 3178, 3178, 3178, 3181, 3181, 3182, 3182, 3206, 3206, 3207, 3207, 3221, 3221, 3221, 3221]}, "dispersion_cm-1": {"(ζ, 0, 0)": {"ζ = 0": [0, 0, 0, 20, 23, 28, 42, 50, 52, 52, 52, 54, 57, 62, 63, 63, 75, "…", 3206, 3207, 3207, 3221, 3221, 3221, 3221], "ζ = 1/2*": [12, 17, 20, 29, 30, 35, 36, 46, 51, 53, 55, 55, 59, 62, 65, "…", 3206, 3206, 3207, 3207, 3221, 3221, 3221, 3221], "ζ = 1": [17, 21, 30, 32, 36, 38, 42, 45, 47, 52, 54, 58, 63, 64, 64, 72, "…", 3207, 3207, 3221, 3221, 3221, 3221]}, "(0, ζ, 0)": {"ζ = 0": [0, 0, 0, 20, 23, 29, 42, 50, 52, 52, 54, 55, 57, 62, 63, 63, 75, "…", 3207, 3207, 3221, 3221, 3221, 3221], "ζ = 1/2*": [18, 27, 28, 30, 38, 42, 42, 51, 51, 55, 55, 56, 65, 65, 69, 70, "…", 3207, 3207, 3221, 3221, 3221, 3221], "ζ = 1": [17, 21, 30, 32, 36, 38, 42, 45, 47, 52, 54, 58, 63, 64, 64, 72, "…", 3207, 3207, 3221, 3221, 3221, 3221]}, "(0, 0, ζ)": {"ζ = 0": [0, 0, 0, 21, 23, 28, 42, 51, 52, 52, 52, 54, 57, 62, 63, 63, 75, "…", 3207, 3207, 3221, 3221, 3221, 3221], "ζ = 1/4*": [7, 8, 13, 21, 22, 30, 39, 48, 49, 51, 55, 55, 58, 61, 63, "…", 3206, 3206, 3207, 3207, 3221, 3221, 3221, 3221], "ζ = 1/2": [11, 11, 20, 20, 26, 26, 41, 41, 49, 49, 56, 56, 61, 61, 62, 62, 76, 76, 84, 84, 86, 86, 100, 100, 110, 110, 113, 113, 117, 117, "…", 3181, 3181, 3181, 3181, 3206, 3206, 3207, 3207, 3221, 3221, 3221, 3221]}}, "density_of_states": {"bin_width_cm-1": 200, "percent_of_modes": [23, 9, 8, 8, 9, 10, 10, 7, 3, 0, 2, 0, 0, 0, 0, 6, 4]}, "mean_frequency_cm-1": 991, "mean_frequency_by_element_cm-1": {"Hg": 68, "C": 842, "N": 622, "H": 1663, "S": 240}, "debye_temperature_of_the_mean_frequency_K": 1901, "widest_gap_cm-1": 921, "branch_groups": [{"branches": 46, "range_cm-1": [0, 195], "kinetic_energy_percent": {"C": 39, "N": 30, "S": 14, "Hg": 12}}, {"branches": 4, "range_cm-1": [240, 257], "kinetic_energy_percent": {"S": 42, "N": 25, "C": 20, "H": 13}}, {"branches": 4, "range_cm-1": [268, 280], "kinetic_energy_percent": {"C": 39, "S": 36, "N": 11}}, {"branches": 2, "range_cm-1": [304, 310], "kinetic_energy_percent": {"C": 53, "N": 31, "H": 16}}, {"branches": 2, "range_cm-1": [328, 331], "kinetic_energy_percent": {"C": 50, "N": 34, "H": 16}}, {"branches": 2, "range_cm-1": [364, 369], "kinetic_energy_percent": {"N": 53, "C": 41}}, {"branches": 4, "range_cm-1": [390, 394], "kinetic_energy_percent": {"C": 67, "H": 32}}, {"branches": 4, "range_cm-1": [442, 444], "kinetic_energy_percent": {"C": 74, "N": 22}}, {"branches": 6, "range_cm-1": [465, 474], "kinetic_energy_percent": {"C": 64, "N": 26}}, {"branches": 4, "range_cm-1": [525, 536], "kinetic_energy_percent": {"C": 56, "N": 26, "H": 18}}, {"branches": 2, "range_cm-1": [561, 566], "kinetic_energy_percent": {"C": 51, "N": 27, "H": 22}}, {"branches": 2, "range_cm-1": [649, 651], "kinetic_energy_percent": {"C": 65, "N": 27}}, {"branches": 4, "range_cm-1": [674, 679], "kinetic_energy_percent": {"C": 89}}, {"branches": 2, "range_cm-1": [699, 703], "kinetic_energy_percent": {"C": 60, "N": 33}}, {"branches": 4, "range_cm-1": [735, 737], "kinetic_energy_percent": {"S": 43, "N": 36, "C": 21}}, {"branches": 4, "range_cm-1": [751, 759], "kinetic_energy_percent": {"C": 60, "H": 20, "N": 19}}, {"branches": 4, "range_cm-1": [831, 842], "kinetic_energy_percent": {"H": 71, "C": 27}}, {"branches": 6, "range_cm-1": [885, 895], "kinetic_energy_percent": {"H": 58, "C": 39}}, {"branches": 2, "range_cm-1": [911, 912], "kinetic_energy_percent": {"C": 72, "H": 20}}, {"branches": 4, "range_cm-1": [977, 985], "kinetic_energy_percent": {"H": 73, "C": 26}}, {"branches": 8, "range_cm-1": [996, 1008], "kinetic_energy_percent": {"H": 66, "C": 32}}, {"branches": 4, "range_cm-1": [1025, 1028], "kinetic_energy_percent": {"C": 52, "N": 42}}, {"branches": 2, "range_cm-1": [1047, 1048], "kinetic_energy_percent": {"N": 80, "C": 13}}, {"branches": 4, "range_cm-1": [1081, 1083], "kinetic_energy_percent": {"H": 50, "C": 45}}, {"branches": 4, "range_cm-1": [1120, 1125], "kinetic_energy_percent": {"H": 62, "C": 30}}, {"branches": 4, "range_cm-1": [1224, 1231], "kinetic_energy_percent": {"H": 60, "C": 39}}, {"branches": 4, "range_cm-1": [1251, 1258], "kinetic_energy_percent": {"H": 61, "C": 36}}, {"branches": 4, "range_cm-1": [1307, 1318], "kinetic_energy_percent": {"C": 65, "N": 23, "H": 13}}, {"branches": 2, "range_cm-1": [1330, 1332], "kinetic_energy_percent": {"C": 42, "H": 32, "N": 26}}, {"branches": 4, "range_cm-1": [1352, 1360], "kinetic_energy_percent": {"H": 66, "C": 27}}, {"branches": 2, "range_cm-1": [1387, 1391], "kinetic_energy_percent": {"H": 50, "C": 31, "N": 19}}, {"branches": 4, "range_cm-1": [1447, 1451], "kinetic_energy_percent": {"C": 46, "H": 45}}, {"branches": 4, "range_cm-1": [1526, 1527], "kinetic_energy_percent": {"C": 54, "H": 41}}, {"branches": 2, "range_cm-1": [1542, 1544], "kinetic_energy_percent": {"C": 57, "N": 33}}, {"branches": 2, "range_cm-1": [1575, 1577], "kinetic_energy_percent": {"C": 77, "N": 17}}, {"branches": 2, "range_cm-1": [1597, 1598], "kinetic_energy_percent": {"C": 77, "N": 15}}, {"branches": 4, "range_cm-1": [1634, 1641], "kinetic_energy_percent": {"C": 83, "H": 12}}, {"branches": 2, "range_cm-1": [1654, 1655], "kinetic_energy_percent": {"C": 66, "N": 28}}, {"branches": 4, "range_cm-1": [2161, 2171], "kinetic_energy_percent": {"C": 60, "N": 40}}, {"branches": 4, "range_cm-1": [3092, 3096], "kinetic_energy_percent": {"H": 92}}, {"branches": 8, "range_cm-1": [3178, 3182], "kinetic_energy_percent": {"H": 92}}, {"branches": 4, "range_cm-1": [3206, 3207], "kinetic_energy_percent": {"H": 91}}, {"branches": 4, "range_cm-1": [3221, 3221], "kinetic_energy_percent": {"H": 92}}], "zero_point_energy_meV_per_atom": 184.3, "vibrational_free_energy_meV_per_atom": {"50 K": 184, "100 K": 182, "200 K": 173, "298 K": 161, "600 K": 101, "1000 K": -17}, "vibrational_entropy_J_per_K_mol_atoms": {"50 K": 2.5, "100 K": 5.5, "200 K": 10.2, "298 K": 14.0, "600 K": 23.6, "1000 K": 33.1}, "isochoric_heat_capacity_J_per_K_mol_atoms": {"50 K": 3.3, "100 K": 5.5, "200 K": 8.4, "298 K": 10.9, "600 K": 16.6, "1000 K": 20.2}, "isochoric_specific_heat_at_298_K_J_per_g_K": 0.682, "mean_on_site_force_constant_N_per_m": {"Hg": 108, "C": 802, "N": 599, "H": 230, "S": 219}, "rms_displacement_along_one_axis_at_298_K_Å": null, "rms_displacement_along_one_axis_at_0_K_Å": null, "rms_displacement_by_axis_at_298_K_Å": null}, "ground_state": {"method": "r²SCAN+rVV10", "program": "dft", "energy_above_hull_meV_per_atom": 309, "magnetic_order": "none"}, "notes_on_the_results": {"notes": ["The mode of 11 cm⁻¹ at q = (0, 0, 1/2) is within the calculation's noise of zero, and so might be imaginary.", "The optical frequencies at Γ are without the shift of the longitudinal modes, which takes none above the highest.", "The zone's boundary is listed only where a wave doubles the cell. The softest mode there has 49% of its kinetic energy on Hg, 22% on S and 19% on C. S moves furthest.", "A mode at Γ or on the zone's boundary is too soft, beside the calculation's noise, to be sure of its frequency or that it's real, so the displacements are unsettled and may be far off, and the sums at 50 to 200 K are less sure than the rest."]}, "run_times": {"this_property": ["r²SCAN+rVV10 single point, 450 runs: from 24 s (66 atoms, 64 k-points) to 5.0 min (132 atoms, 32 k-points) on 16 vCPUs, summing to 7.0 h.", "r²SCAN DFPT permittivity and Born charges with their ground state (66 atoms, 24 k-points, further k-points of its own for the field's response): 28 s on 16 vCPUs (AMD EPYC).", "phonopy, phonon spectrum and thermal properties from given force constants (66 atoms): 37 s on 4 vCPUs (AMD EPYC).", "phonopy, phonon density of states from given force constants (66 atoms): 13 s on 4 vCPUs (AMD EPYC).", "phonopy, phonon dispersion from given force constants (66 atoms): 3 s on 4 vCPUs (AMD EPYC).", "Together these used 113 vCPU-hours."]}}